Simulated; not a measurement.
{"formula": "Ir2GeSi", "space_group": "P2_1/c", "property": "Mössbauer parameters", "of": {"nucleus": "193Ir"}, "method": {"name": "r²SCAN", "program": "dft", "known_error": "These runs use's own PAW data, which differ from the ground state's."}, "notes": ["Spin–orbit coupling is left out, which can move the gradients at and beside Ir. In our tests it moved some heavy elements' by next to nothing, and Bi's in Bi₂Se₃ by over half."], "values": {"sites": {"Ir1": {"isomer_shift_mm_per_s": -0.45, "quadrupole_splitting_mm_per_s": 3.71, "Vzz_1e21_V_per_m2": 23.8, "asymmetry": 0.28, "Vzz_axis": "at 41° to its shortest bond (to Si)"}, "Ir2": {"isomer_shift_mm_per_s": -0.68, "quadrupole_splitting_mm_per_s": 2.95, "Vzz_1e21_V_per_m2": 18.1, "asymmetry": 0.6, "Vzz_axis": "at 30° to its shortest bond (to Si)"}}, "mean_isomer_shift_mm_per_s": -0.56}, "structure": {"cell": {"a": 6.81, "b": 6.272, "c": 5.562, "beta": 90.42}, "sites": [["Ir", "4e", 0.1043, 0.2061, 0.0049], ["Ir", "4e", 0.348, 0.7049, 0.5029], ["Ge", "4e", 0.3763, 0.0846, 0.3117], ["Si", "4e", 0.1227, 0.5573, 0.1859]], "relaxed_in": "r²SCAN", "starting_structure": "a calculated one from the Alexandria database"}, "ground_state": {"method": "r²SCAN", "program": "dft", "energy_above_hull_meV_per_atom": 0, "magnetic_order": "none"}, "notes_on_the_results": {"notes": ["The parameters are for atoms at rest. Velocities are for the γ ray of 73 keV. The splitting has the sign of eQVzz, for the ground level's tabulated quadrupole moment Q of +751 mb (Stone, IAEA, INDC(NDS)-0833, 2021). A site's number counts its element's sites in the structure's order.", "By Löwdin's projections in the DFT code, Ir1's d orbitals hold 8.10 electrons, and dxy + dx²−y² − (dxz + dyz)/2 − dz² is −0.05, with z along the axis of Vzz; Ir2's d orbitals hold 8.11 electrons, and dxy + dx²−y² − (dxz + dyz)/2 − dz² is −0.08, with z along the axis of Vzz. These counts move charge from anions to cations, so they compare only between sites with like neighbours, and to about 0.03 electron. A positive imbalance makes Vzz more positive, but uneven p orbitals, which aren't counted, often outweigh it.", "The isomer shift is against Ir metal, from the density at the nucleus by a straight line that is fitted to the measured shifts of 7 sites. So few sites make the known error itself unsure, and five of them are complex ions, which we calculated in salts of our own choice."]}, "run_times": {"this_property": ["r²SCAN single point with electric field gradients (16 atoms, 784 k-points): 54 s on 16 vCPUs (Intel Xeon).", "r²SCAN single point with electric field gradients on a coarser k-mesh as a check (16 atoms, 420 k-points): 2.5 min on 4 vCPUs (Intel Xeon).", "r²SCAN single point (16 atoms, 420 k-points): 30 s on 16 vCPUs (Intel Xeon).", "Together these used 32 vCPU-minutes."]}}